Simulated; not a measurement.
{"material": "amorphous SiO₂/largely crystalline HfO₂ with an oxide layer of 50% Be and 50% V", "family": "dipole layers between amorphous silica and largely crystalline hafnia", "design": {"dopant": "V", "codopant": "Be", "share": 50}, "added_cations_1e14_per_cm2": {"Be": 3.63, "V": 3.63}, "method": "Learned potentials made this structure. NEP89 quenched the two films, and PET-MAD relaxed them, and then, with every mass set to 25 u, melted the middle of the stack at 5000 K, held it at 3200 K for 4.5 ps, cooled it to 1400 K in 9 ps and then to 100 K, and relaxed it. r²SCAN at 500 eV (PAW, Γ point, dipole correction) then relaxed it for up to 12 steps, towards 0.12 eV/Å. Atoms tagged 0 stayed where the potentials put them, and those tagged 2 moved as one body. The undoped stacks' and crystalline oxides' values were calculated beforehand in the DFT code, with the same PAW files. A threshold shift is the vacuum step of a blank, which is the same stack with a layer of HfO₂, less this stack's.", "check_against_measurements": "This method missed its check: for six elements, differences between mean shifts were 0.32 V off, where 0.25 was allowed and predicting no change gives 0.44. That supports a large change's direction, and not its size. The other quantities are unchecked. No measured shift was compared for Be. No measured shift was compared for V.", "limits": "There is no silicon channel, gate metal or fixed charge, and the layer was put at the interface by hand. The potentials have no explicit long-range electrostatics. PET-MAD's energies favour large dipoles more than r²SCAN's do, so it probably exaggerates differences between layers. The slab's free faces can set its gap. The melt's height is fixed by an assumed volume for each oxide, which the added thickness mostly repeats.", "note": "This is one small glass. Its step scatters from glass to glass by 0.6 to 1.2 V, depending on the layer, so only the mean of many is a prediction. A state's shares are as the DFT code divides it among the atoms, and another division would give other shares.", "zero_of_the_shifts": "The blank only adds HfO₂ to HfO₂, which should shift nothing, yet its vacuum step lies 0.26 ± 0.05 V from that of the stack with no layer, for an unknown cause. So the zero of these shifts is unsure by about that much, and those from the blank were mostly more negative than the measured ones.", "threshold_shift_of_all_cells_V": {"mean": 0.004, "standard_error": 0.084, "cells": 123, "mean_from_the_stack_with_no_layer": 0.261}, "r2SCAN": {"vacuum_step_hafnia_less_silica_eV": -2.129, "slab_gap_eV": 1.768, "highest_filled_state_shares": {"O": 0.94, "Si": 0.04, "Hf": 0.0, "V": 0.01, "Be": 0.02}, "lowest_empty_state_shares": {"O": 0.29, "Si": 0.0, "Hf": 0.06, "V": 0.66, "Be": 0.0}, "threshold_shift_V": 0.448, "largest_force_left_eV_per_angstrom": 0.105, "dopants": {"Be": {"effective_coordination_number": 2.96, "oxygen_bond_angstrom": 1.569, "share_of_its_oxygens_on_Si": 0.46, "share_of_its_oxygens_on_Hf": 0.69}, "V": {"effective_coordination_number": 3.9, "oxygen_bond_angstrom": 1.714, "share_of_its_oxygens_on_Si": 0.44, "share_of_its_oxygens_on_Hf": 0.5}}, "Si_O_Si_bridges": 37, "oxygens_on_one_Si": 22, "O_O_bonds": 0}, "structure_from_the_learned_potentials": {"cell_angstrom": [10.5, 10.5, 29.0], "elements": "O O Si O O Si O Si Si O O O Si O O O O O O O O O O Si O O O O O Si Si O Si Si O O O O Si O O O O Si Si O Si Si Si O O Si Si O Si O O O Si O O O Si O Si O O Si O O O Si O O Hf O O O Hf O Hf O O O O O O Hf O O Hf O O O O O Hf O Hf O Hf O Hf O Hf Hf O Hf Hf Hf O Hf O O Hf O O Hf O Hf O Hf O O O O O O O O Hf Hf O Hf O O O O Hf O Hf O O O V Be O O O O Be Be O V O V O O V O O O O O O Be", "tags": "1011100100000111101111000110011001011110001000101000001011010010000110101212212112111221121111211222112222122221212121221122122111121112222112121111111111111111111111", "positions_angstrom": [[3.142, 5.739, 10.901], [4.267, 9.809, 8.86], [3.236, 1.081, 12.004], [9.002, 3.833, 11.302], [10.08, 2.949, 13.546], [1.011, 0.326, 6.813], [6.202, 9.382, 6.94], [8.72, 9.517, 12.87], [4.406, 6.244, 7.282], [1.91, 1.123, 5.712], [3.037, 5.492, 7.673], [6.726, 3.792, 5.252], [10.164, 8.204, 6.7], [1.015, 6.319, 10.052], [7.859, 9.726, 14.217], [1.93, 7.486, 12.515], [7.246, 7.384, 15.955], [7.624, 4.59, 7.67], [2.531, 8.418, 10.092], [7.855, 9.22, 11.506], [4.147, 2.364, 11.813], [2.681, 0.492, 10.578], [8.337, 10.475, 7.931], [10.288, 6.881, 9.242], [7.386, 8.302, 8.979], [1.871, 3.892, 9.405], [9.576, 0.419, 12.556], [5.408, 3.419, 7.534], [9.9, 5.67, 8.236], [2.915, 7.348, 11.276], [5.903, 6.536, 15.568], [10.489, 1.35, 7.519], [3.357, 1.663, 6.238], [1.755, 4.98, 10.578], [8.288, 2.269, 6.599], [9.676, 5.518, 13.457], [1.498, 1.347, 17.617], [4.714, 2.984, 15.123], [7.813, 7.946, 10.51], [9.252, 4.658, 5.748], [2.946, 2.609, 7.52], [0.332, 9.541, 6.087], [5.77, 6.663, 13.95], [2.288, 4.052, 7.848], [7.985, 3.82, 6.28], [8.599, 2.178, 9.234], [7.871, 2.919, 10.555], [4.647, 9.438, 7.319], [2.756, 9.887, 9.417], [0.233, 6.815, 6.066], [1.908, 10.267, 8.038], [6.268, 4.406, 8.524], [8.918, 1.454, 7.837], [4.84, 5.424, 5.916], [1.426, 5.064, 16.234], [10.433, 8.205, 8.315], [2.503, 3.824, 16.511], [6.687, 3.916, 9.95], [7.622, 9.087, 7.594], [9.234, 7.211, 10.396], [4.16, 0.255, 6.466], [5.475, 5.844, 8.49], [9.999, 4.252, 12.526], [4.175, 7.852, 7.072], [10.364, 5.351, 6.704], [8.543, 8.26, 6.541], [1.026, 4.237, 6.847], [4.483, 8.731, 16.71], [6.255, 5.942, 18.671], [4.233, 2.712, 5.322], [6.911, 2.209, 11.622], [5.255, 3.833, 5.938], [4.54, 2.164, 17.444], [6.71, 0.711, 23.687], [8.176, 2.406, 19.798], [6.713, 4.211, 23.697], [1.458, 0.709, 23.688], [8.116, 0.381, 19.95], [2.754, 9.452, 23.319], [3.115, 9.257, 17.275], [8.05, 6.058, 19.774], [9.48, 2.459, 21.928], [5.336, 0.614, 20.065], [1.322, 8.485, 15.354], [1.358, 6.242, 17.43], [9.151, 7.711, 23.74], [6.758, 5.958, 21.736], [4.739, 2.429, 19.477], [9.629, 2.561, 18.418], [6.754, 9.461, 21.73], [1.323, 6.044, 19.462], [0.204, 0.591, 20.067], [2.904, 2.858, 19.418], [8.115, 8.103, 19.901], [6.759, 2.467, 21.734], [6.924, 6.77, 11.232], [8.617, 5.631, 16.152], [1.506, 5.955, 21.736], [2.756, 2.455, 23.321], [6.71, 7.712, 23.689], [6.664, 9.517, 19.497], [10.488, 4.328, 16.4], [8.006, 9.458, 23.314], [4.226, 9.454, 21.928], [0.092, 0.709, 22.214], [8.007, 2.457, 23.318], [3.112, 0.857, 15.392], [8.007, 5.958, 23.321], [2.755, 5.953, 23.323], [0.092, 7.708, 22.215], [3.9, 7.705, 23.746], [0.583, 7.137, 13.914], [3.904, 4.203, 23.748], [9.783, 8.372, 13.088], [5.341, 7.705, 22.218], [0.328, 9.016, 17.652], [4.229, 5.955, 21.935], [6.426, 2.903, 16.496], [1.458, 7.705, 23.691], [0.095, 4.208, 22.218], [0.576, 4.305, 19.938], [9.69, 9.411, 19.267], [9.151, 0.705, 23.739], [9.478, 9.459, 21.922], [8.342, 4.25, 20.415], [3.899, 0.7, 23.741], [1.509, 2.465, 21.734], [6.854, 1.09, 16.07], [8.2, 9.622, 17.826], [5.716, 9.138, 17.71], [1.542, 10.204, 16.449], [5.346, 4.207, 22.222], [1.738, 5.676, 14.824], [1.046, 2.262, 19.3], [8.896, 5.844, 18.058], [4.231, 2.458, 21.934], [1.505, 9.456, 21.732], [9.154, 4.206, 23.742], [5.34, 0.705, 22.216], [0.165, 7.576, 20.012], [7.175, 9.645, 16.052], [1.462, 4.208, 23.696], [3.363, 6.126, 19.11], [9.479, 5.958, 21.932], [4.923, 6.07, 19.696], [9.603, 3.243, 17.033], [5.455, 4.658, 12.175], [3.894, 10.494, 12.986], [0.984, 4.385, 11.854], [4.473, 7.543, 11.774], [4.123, 10.419, 14.439], [0.542, 7.755, 16.591], [0.325, 0.721, 15.02], [5.606, 6.301, 12.256], [5.043, 9.504, 15.355], [0.215, 1.345, 13.469], [6.399, 5.04, 15.948], [4.6, 7.131, 16.35], [3.491, 2.437, 16.088], [8.296, 3.506, 16.299], [5.126, 4.318, 20.193], [9.943, 7.003, 15.771], [1.753, 1.466, 12.738], [6.666, 2.773, 18.557], [5.322, 7.734, 20.152], [5.536, 2.961, 11.818]]}, "structure_after_r2SCAN": {"cell_angstrom": [10.5, 10.5, 29.0], "elements": "O O Si O O Si O Si Si O O O Si O O O O O O O O O O Si O O O O O Si Si O Si Si O O O O Si O O O O Si Si O Si Si Si O O Si Si O Si O O O Si O O O Si O Si O O Si O O O Si O O Hf O O O Hf O Hf O O O O O O Hf O O Hf O O O O O Hf O Hf O Hf O Hf O Hf Hf O Hf Hf Hf O Hf O O Hf O O Hf O Hf O Hf O O O O O O O O Hf Hf O Hf O O O O Hf O Hf O O O V Be O O O O Be Be O V O V O O V O O O O O O Be", "tags": "1011100100000111101111000110011001011110001000101000001011010010000110101212212112111221121111211222112222122221212121221122122111121112222112121111111111111111111111", "positions_angstrom": [[3.144, 5.725, 10.924], [4.267, 9.809, 8.86], [3.363, 1.052, 11.88], [8.99, 3.88, 11.266], [10.1, 2.776, 13.39], [1.011, 0.326, 6.813], [6.202, 9.382, 6.94], [8.937, 9.384, 12.718], [4.406, 6.244, 7.282], [1.91, 1.123, 5.712], [3.037, 5.492, 7.673], [6.726, 3.792, 5.252], [10.164, 8.204, 6.7], [1.038, 6.338, 10.032], [8.187, 9.715, 14.088], [2.089, 7.613, 12.454], [7.466, 7.272, 15.66], [7.624, 4.59, 7.67], [2.527, 8.376, 9.976], [7.914, 9.175, 11.464], [4.227, 2.343, 11.597], [2.638, 0.456, 10.546], [8.337, 10.475, 7.931], [10.288, 6.881, 9.242], [7.386, 8.302, 8.979], [1.861, 3.899, 9.416], [9.93, 0.184, 12.349], [5.408, 3.419, 7.534], [9.9, 5.67, 8.236], [2.983, 7.372, 11.173], [6.101, 6.438, 15.348], [10.489, 1.35, 7.519], [3.357, 1.663, 6.238], [1.744, 4.998, 10.578], [8.288, 2.269, 6.599], [9.586, 5.32, 13.612], [1.837, 1.326, 17.315], [4.9, 2.838, 14.878], [7.825, 7.904, 10.475], [9.252, 4.658, 5.748], [2.946, 2.609, 7.52], [0.332, 9.541, 6.087], [5.799, 6.676, 13.767], [2.288, 4.052, 7.848], [7.985, 3.82, 6.28], [8.599, 2.178, 9.234], [7.884, 2.909, 10.541], [4.647, 9.438, 7.319], [2.75, 9.868, 9.379], [0.233, 6.815, 6.066], [1.908, 10.267, 8.038], [6.268, 4.406, 8.524], [8.918, 1.454, 7.837], [4.84, 5.424, 5.916], [1.661, 4.949, 15.993], [10.433, 8.205, 8.315], [2.776, 3.76, 16.282], [6.657, 3.859, 9.942], [7.622, 9.087, 7.594], [9.238, 7.168, 10.388], [4.16, 0.255, 6.466], [5.475, 5.844, 8.49], [9.968, 4.17, 12.525], [4.175, 7.852, 7.072], [10.364, 5.351, 6.704], [8.543, 8.26, 6.541], [1.026, 4.237, 6.847], [4.723, 8.623, 16.505], [6.495, 5.812, 18.368], [4.233, 2.712, 5.322], [6.982, 2.189, 11.643], [5.255, 3.833, 5.938], [4.776, 2.051, 17.202], [7.024, 0.577, 23.413], [8.443, 2.291, 19.51], [7.027, 4.076, 23.423], [1.773, 0.575, 23.414], [8.426, 0.256, 19.72], [3.068, 9.317, 23.045], [3.364, 9.16, 17.09], [8.34, 5.908, 19.413], [9.794, 2.324, 21.654], [5.641, 0.483, 19.803], [1.564, 8.398, 15.163], [1.619, 6.136, 17.183], [9.466, 7.576, 23.466], [7.072, 5.823, 21.462], [5.021, 2.295, 19.219], [9.903, 2.444, 18.15], [7.069, 9.326, 21.456], [1.621, 5.919, 19.203], [0.526, 0.471, 19.794], [3.189, 2.735, 19.176], [8.404, 7.952, 19.627], [7.073, 2.333, 21.46], [6.962, 6.681, 11.14], [8.851, 5.498, 15.701], [1.821, 5.821, 21.462], [3.071, 2.32, 23.047], [7.025, 7.578, 23.415], [6.955, 9.39, 19.247], [10.738, 4.205, 16.139], [8.32, 9.323, 23.04], [4.541, 9.319, 21.654], [0.407, 0.574, 21.94], [8.321, 2.322, 23.044], [3.346, 0.719, 15.176], [8.321, 5.823, 23.047], [3.07, 5.818, 23.049], [0.406, 7.573, 21.941], [4.214, 7.57, 23.472], [0.776, 7.089, 13.813], [4.219, 4.069, 23.474], [9.848, 8.111, 12.908], [5.655, 7.571, 21.944], [0.599, 8.936, 17.457], [4.543, 5.821, 21.661], [6.656, 2.8, 16.221], [1.773, 7.57, 23.417], [0.41, 4.074, 21.944], [0.87, 4.183, 19.665], [9.958, 9.292, 19.058], [9.465, 0.571, 23.465], [9.792, 9.325, 21.648], [8.636, 4.124, 20.143], [4.213, 0.565, 23.467], [1.823, 2.33, 21.46], [7.037, 0.976, 15.848], [8.456, 9.521, 17.603], [5.967, 9.029, 17.489], [1.802, 10.112, 16.257], [5.66, 4.073, 21.948], [1.904, 5.549, 14.557], [1.33, 2.157, 19.026], [9.092, 5.639, 17.706], [4.546, 2.323, 21.66], [1.819, 9.322, 21.458], [9.469, 4.072, 23.468], [5.655, 0.571, 21.942], [0.465, 7.444, 19.756], [7.411, 9.547, 15.858], [1.776, 4.073, 23.422], [3.655, 5.979, 18.866], [9.793, 5.824, 21.658], [5.217, 5.936, 19.447], [9.823, 3.172, 16.786], [5.47, 4.616, 12.094], [4.097, 10.451, 12.783], [0.933, 4.505, 11.887], [4.566, 7.569, 11.546], [4.358, 10.317, 14.23], [0.79, 7.668, 16.431], [0.487, 0.608, 14.877], [5.601, 6.261, 12.106], [5.259, 9.38, 15.134], [0.386, 1.235, 13.334], [6.602, 4.924, 15.614], [4.836, 7.012, 16.202], [3.695, 2.313, 15.874], [8.523, 3.377, 16.02], [5.425, 4.178, 19.924], [10.166, 6.96, 15.64], [1.954, 1.495, 12.735], [6.929, 2.659, 18.285], [5.612, 7.609, 19.883], [5.601, 2.951, 11.702]]}, "run_times": ["melt and quench of 2 cells with the learned potential PET-MAD, 64 runs (166 atoms): 1,975 to 5,824 s each on 4 vCPUs (AMD EPYC, Intel Xeon).", "r²SCAN relaxation, 127 runs (166 atoms): 112 to 1,187 s each on 16 vCPUs (AMD EPYC, Intel Xeon).", "HSE06 single point, 4 runs (166 atoms): 580 to 856 s each on 16 vCPUs (AMD EPYC, Intel Xeon)."]}